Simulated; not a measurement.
{"formula": "CsNaMg2Bi2", "space_group": "P4mm", "property": "refractive index and optical absorption", "method": {"name": "r²SCAN with spin–orbit coupling, by independent particles, with the shift that would give HSE06's gap without the coupling, and without excitons, local fields or phonons", "program": "dft", "known_error": "In our tests it missed 15 measured gaps of compounds of Tl, Pb or Bi by 0.4 eV on average, mostly too low, and eight refractive indices were 4% too high."}, "notes": ["Each transition is smeared by 0.1 eV, which limits how well an onset is placed.", "The remaining notes are on the crystal's structure and ground state.", "Without spin–orbit coupling, the gap in r²SCAN+rVV10 of a compound of Pb, Bi or Po can be far wider than the real one, as it is in PbTe and Bi₂Te₃.", "With spin–orbit coupling a gap in r²SCAN+rVV10 is usually too narrow, so it needn't be nearer the real one than the gap without."], "caution": "Some of these results are doubtful; see the notes after them.", "values": {"refractive_index_at_long_wavelengths": 3.35, "electronic_permittivity": 11.2, "refractive_index_at_589_nm": 3.56, "refractive_index_at_589_nm_by_polarisation": {"across c": 3.6, "along c": 3.5}, "birefringence_at_long_wavelengths": 0.431, "birefringence_at_589_nm": 0.097, "abbe_number": null, "onset_of_direct_absorption_at_1_per_μm_eV": 0.41, "onset_above_band_gap_eV": 0.28, "onset_of_direct_absorption_at_10_per_μm_eV": 1.55, "direct_absorption_at_589_nm_per_μm": 17, "efficiency_of_an_ideal_solar_cell_0.5_μm_thick_by_direct_absorption_percent": 0.3}, "structure": {"cell": {"a": 4.798, "c": 9.255}, "sites": [["Cs", "1a", 0, 0, 0], ["Na", "1b", 0.5, 0.5, 0.357], ["Mg", "2c", 0.5, 0, 0.6227], ["Bi", "1a", 0, 0, 0.4225], ["Bi", "1b", 0.5, 0.5, 0.8045]], "relaxed_in": "r²SCAN+rVV10", "starting_structure": "a calculated one from the Open Quantum Materials Database"}, "ground_state": {"method": "r²SCAN+rVV10", "program": "dft", "energy_above_hull_meV_per_atom": 30, "magnetic_order": "none"}, "notes_on_the_results": {"notes": ["Every transition is moved up by 0.04 eV, which without the coupling would make the least direct gap 0.75 eV, as in HSE06. The coupling narrows r²SCAN's least direct gap by 0.52 eV, to 0.19 eV, which the shift makes 0.23 eV. It narrows r²SCAN's band gap by 0.54 eV, and the same change turns the 0.67 eV in HSE06 into 0.13 eV.", "Some polarisation reaches 1 per μm at 0.37 eV, and at 0.77 eV all of them do, a spread of 0.40 eV. By axis, it is first reached at 0.37 eV across c and 0.77 eV along c. In between, the strongest absorption falls back to 1.6 per μm, at 0.53 eV.", "Up to 7 eV, the mean ε₂, smoothed by 0.1 eV, has a peak of 14 at 3.4 eV.", "Light of 589 nm lies above the direct gap, so the index there is the real part of a complex one, which we haven't tested and which can change fast with the wavelength. The mean index rises by 0.1607 from 656 to 486 nm, for an Abbe number of 16.0, which doesn't count, since the crystal absorbs at or near those wavelengths.", "Sunlight (AM1.5G) offers 69.0 mA/cm² above the band gap of 0.13 eV, of which a film 500 nm thick on a mirror, with no reflection at its front, absorbs 64.7 by direct transitions. With only the radiative loss of a perfect absorber with that gap, a film's efficiency would be 0.3%.", "Without the coupling, by the same functional and shift, absorption would reach 1 per μm at 0.83 eV, which is 0.16 eV above its band gap of 0.67 eV; the spread between polarisations would be 0.57 eV; at 589 nm the absorption would be 10 per μm and the index 3.69; a film's efficiency would be 19.0%.", "The coupling could be strong enough here to have inverted the bands, which this crystal's symmetry wouldn't show. If it has, this isn't an ordinary insulator's spectrum."]}, "run_times": {"this_property": ["r²SCAN single point, 2 runs (6 atoms): 9 s (75 k-points) and 16 s (192 k-points) on 4 vCPUs (Intel Xeon).", "r²SCAN single point with band energies, 2 runs (6 atoms, 100 k-points): 8 s (bands at 6 k-points) and 17 s (bands at 65 k-points) on 4 vCPUs (Intel Xeon).", "HSE06 single point (6 atoms, 64 k-points): 13 s on 16 vCPUs (Intel Xeon).", "r²SCAN+SOC single point with band energies (6 atoms, 64 k-points, with a search for the band edges over many further k-points): 20 s on 16 vCPUs (Intel Xeon).", "r²SCAN+SOC ground state and band symmetries (6 atoms, 144 k-points): 38 s on 16 vCPUs (Intel Xeon).", "r²SCAN+SOC single point with independent-particle optics (6 atoms, 128 k-points, 8,192-point k-mesh for the optics, 142 bands): 7.6 min on 16 vCPUs (Intel Xeon).", "r²SCAN single point with independent-particle optics (6 atoms, 128 k-points, 8,192-point k-mesh for the optics, 71 bands): 2.1 min on 16 vCPUs (Intel Xeon).", "r²SCAN single point with independent-particle optics (6 atoms, 144 k-points, 71 bands, k·p interpolation between the k-points): 70 s on 4 vCPUs (Intel Xeon).", "Together these used 3.0 vCPU-hours."]}}